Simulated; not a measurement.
{"formula": "Mn3Pd3Au2", "space_group": "Pmmm", "property": "plasma frequency and Fermi velocity", "method": {"name": "r²SCAN", "program": "The DFT code and BoltzTraP2 26.3.1", "known_error": "In our tests on 28 metals, its plasma frequencies missed the measured ones by 13% in the median and were mostly too high, most of all in the magnets Fe and FeSn, at 1.7 and 2.6 times the measured."}, "notes": ["BoltzTraP2 interpolated the bands from 1872 irreducible k-points. The sums over the Fermi surface are at 300 K, without spin–orbit coupling. The plasma frequency is Drude's, unscreened. All electrons are taken to have one mean free path λ, which isn't calculated. Correlations that make electrons heavier are left out.", "These are the figures of the magnetic order that is given, and can change much with that order.", "The remaining notes are on the crystal's structure and ground state.", "r²SCAN can give a metal moments that are too large, or that the real one lacks, and can choose the wrong order.", "r²SCAN's large moments on Mn made several metals' volumes over 5% too large in our tests."], "values": {"plasma_frequency_eV": 3.72, "rms_fermi_velocity_1e5_m_per_s": 6.25, "resistivity_times_mean_free_path_1e-16_ohm_m2": 24.3, "lowest_plasma_frequency_eV": 2.98, "highest_plasma_frequency_eV": 4.05, "resistivity_times_mean_free_path_along_best_axis_1e-16_ohm_m2": 20.3, "resistivity_times_mean_free_path_along_worst_axis_1e-16_ohm_m2": 39.5, "spin_polarisation_of_current_percent": 34}, "structure": {"cell": {"a": 3.892, "b": 4.065, "c": 7.831}, "sites": [["Mn", "1a", 0, 0, 0], ["Mn", "2r", 0, 0.5, 0.2617], ["Pd", "1c", 0, 0, 0.5], ["Pd", "1f", 0.5, 0.5, 0], ["Pd", "1h", 0.5, 0.5, 0.5], ["Au", "2s", 0.5, 0, 0.2465]], "relaxed_in": "r²SCAN", "starting_structure": "a calculated one from the Alexandria database"}, "ground_state": {"method": "r²SCAN", "program": "dft", "energy_above_hull_meV_per_atom": 21, "magnetic_order": "ferrimagnetic"}, "notes_on_the_results": {"notes": ["The plasma frequency is 4.05 eV along b, 4.03 along a and 2.98 along c, with a root mean square of 3.72.", "The resistivity times λ is 20.3 × 10⁻¹⁶ Ω m² along a, 20.5 along b and 39.5 along c, with a harmonic mean of 24.3.", "The mean plasma frequency is 3.04 eV for the majority spin and 2.14 eV for the minority spin, which add in squares. In these sums the two spins have 0.12 and 0.09 states per eV and atom, with root-mean-square velocities of 6.63 and 5.64 × 10⁵ m/s. With one relaxation time, the current's spin polarisation is 34%, in favour of the majority spin."]}, "run_times": {"this_property": ["r²SCAN single point with band energies, 11 runs (8 atoms, 720 k-points, spin-polarised): from 13 s (bands at 346 k-points) to 97 s (bands at 320 k-points) on 16 vCPUs, summing to 4.9 min.", "BoltzTraP2, band interpolation and Boltzmann transport, 4 runs (8 atoms, 10 bands): from 13 s (115 irreducible k-points) to 35 s (1,872 irreducible k-points) on 4 vCPUs (Intel Xeon), summing to 81 s.", "Together these used 84 vCPU-minutes."]}}